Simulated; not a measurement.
{"formula": "IrPSe", "space_group": "Pca2_1", "property": "band gap", "method": {"name": "HSE06, without phonons or spin–orbit coupling, but for the values that name the coupling", "program": "dft", "known_error": "In our tests on nine compounds of Pd, Pt or Ir without moments, none an oxide, fluoride or chloride, HSE06 missed the measured gap by 0.3 eV on average, either way."}, "notes": ["In our tests on eight semiconductors of Ru or Ir, HSE06's gaps were 0.3 eV wider than measured on average, and r²SCAN's were the nearer in six.", "HSE06's band edges were sought on its k-mesh, at points where the ground state's bands lie at or near their edges, and where its own levels pointed to a narrower gap. So a place that symmetry doesn't fix is usually taken from those bands, and is only rough.", "The change that spin–orbit coupling makes to the gap is from HSE06 made self-consistent with it.", "Coordinates of k are in the reciprocal axes of the conventional cell."], "values": {"band_gap_eV": 2.12, "gap_type": "indirect", "valence_top_at": "near k = (0.4, 0.5, 0)", "conduction_bottom_at": "Γ", "least_direct_gap_eV": 2.85, "least_direct_gap_at": "near k = (0.3, 0.5, 0)", "band_gap_with_spin_orbit_eV": 2.04, "least_direct_gap_with_spin_orbit_eV": 2.72}, "structure": {"cell": {"a": 5.826, "b": 5.873, "c": 5.805}, "sites": [["Ir", "4a", 0.0155, 0.2309, 0], ["P", "4a", 0.1163, 0.1258, 0.3775], ["Se", "4a", 0.1135, 0.6405, 0.1059]], "relaxed_in": "r²SCAN", "starting_structure": "a calculated one from the Open Quantum Materials Database"}, "ground_state": {"method": "r²SCAN", "program": "dft", "energy_above_hull_meV_per_atom": 0, "band_gap_eV": 1.57, "band_gap_with_spin_orbit_eV": 1.48, "magnetic_order": "none"}, "run_times": {"this_property": ["HSE06 single point with band energies, 2 runs (12 atoms): 20 s (3×3×3 k-mesh, bands at 2 k-points) and 51 s (54 k-points, bands at 10 k-points) on 16 vCPUs (AMD EPYC).", "HSE06+SOC single point with band energies (12 atoms, 3×3×3 k-mesh, bands at 2 k-points): 2.2 min on 16 vCPUs (AMD EPYC).", "Together these used 54 vCPU-minutes."]}}